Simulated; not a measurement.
{"fragment": "cyclo[C(CH2CH)CHCHCHCH]", "formula": "C7H7", "face": "Ir(100)", "about": "Part of a network of reactions for the thermal atomic layer deposition of Ir on itself. The slab was cut from the crystal at rev-vdW-DF2's lattice (a = 3.859 Å), and is 7.7 Å thick, with its lowest 60% of atoms held. In rev-vdW-DF2 its surface energy is 22% above that of the lowest face that was tried, (111). In rev-vdW-DF2's tests of this slab with Cl, CO and an adatom, a finer k-mesh than the energies' moved an energy of adsorption by up to 0.009 eV (0.5%), a wider cell (where the site was the same) by 0.02 eV (0.9%), and more held layers by 0.06 eV (3.3%), where the percentages are of those energies' mean size. This face is as it was cut. A real clean Ir(100) takes on a denser, nearly hexagonal top layer, which many adsorbates undo, and which wasn't calculated.", "method": "Plane-wave PAW DFT. rev-vdW-DF2 made the structures and vibrations, from starts that learned potentials proposed, and r²SCAN+rVV10, optB88-vdW and RPBE are single points on those structures. optB88-vdW is close kin to rev-vdW-DF2, so their agreement shows little, and RPBE has no dispersion, so it binds large fragments too weakly. A star marks what is adsorbed. Each fragment is alone in its cell on a clean face, where a film that grows is crowded and rough. Energies are electronic, with no zero-point energy unless they say so. The slab is Ir80, with its lowest 48 atoms held, in a cell of 1.19 nm² by 25 Å, with a dipole correction. Its k-mesh is 2×2 shifted for structures and 3×3 shifted for energies, which are extrapolated from a Gaussian smearing of 0.2 eV. Each energy had a search for lower electronic states. rev-vdW-DF2's also tested for a magnet, and the other methods have spin only where it found one. Free molecules and solids were relaxed in rev-vdW-DF2 too, in cells and meshes of their own, and each method has one cutoff for them and the slab. Atoms count as bonded within 1.22 times the sum of their covalent radii plus 0.1 Å, and hollows of different stacking aren't told apart. Wavenumbers are with the slab held still, so by the reduced mass the stretch of a bond to one of its atoms is too low, by up to about half where that atom is much the lighter.", "search": "The learned potential PET-MAD relaxed 112 starts, which were made by docking it at random sites. It then tried 96 changes to the lowest. Another learned potential relaxed 144 more starts. DFT relaxed 2 of the proposed structures.", "known_errors": ["Against 9 binding energies of H, O and small molecules on Ru, Rh and Ir, derived from measurements, the mean absolute error was 0.33 eV (29% of the mean size) in rev-vdW-DF2, 0.49 (43%) in r²SCAN+rVV10, 0.33 (29%) in optB88-vdW and 0.29 (25%) in RPBE. In rev-vdW-DF2, all of them were too strong. RPBE's error is mostly that of NH₃ and two alkanes, which it binds too weakly or not at all. In rev-vdW-DF2, 7 differences between them of over 0.2 eV (0.61 on average) were 25% off, and 100% had the right sign. So rev-vdW-DF2 missed our pass mark (0.2 eV and 25%, with differences under 50% off and 85% right in sign). Trends between faces are barely tested. No measured case had a halogen, a precursor or a large ligand, or was on Mo or a compound.", "A random 75 early fragments were searched again, about three times as hard and from another seed. In rev-vdW-DF2 that found a state over 0.1 eV lower (3% of a mean formation energy) in 6 of them, by at most 0.8 eV. The larger ones among them had had about 50 to 65 starts on PET-MAD, where later ones have 112."], "first_starts_that_became_something_else_on_PET-MAD": {"cyclo[C(CH2C)CHCHCHCH]* + H*": 18, "cyclo[C(CH2CH)CCHCHCH]* + H*": 9, "cyclo[C(CHCH2)CHCHCHCH]*": 7, "cyclo[C(CH2CH)CHCCHCH]* + H*": 5, "others": 8}, "formation_energy_eV": {"reaction": "7 CH4(g) → cyclo[C(CH2CH)CHCHCHCH]* + 10.5 H2(g)", "rev-vdW-DF2": 4.19, "r²SCAN+rVV10": 4.74, "optB88-vdW": 4.37, "RPBE": 6.9, "range": "2.71 eV, 54% of their mean size (0.55 eV without RPBE)", "signs": "agree"}, "in_rev-vdW-DF2": {"bonded": "C to 2 Ir; C to 1 Ir (×5)", "bonds_to_the_slab_Å": {"C1–Ir(s)": [2.09, 2.09], "C6–Ir(s)": [2.5], "C7–Ir(s)": [2.17], "C9–Ir(s)": [2.15], "C11–Ir(s)": [2.15], "C13–Ir(s)": [2.16]}, "own_bonds_Å": {"C1–C3": 1.52, "C3–C6": 1.51, "C6–C7": 1.46, "C7–C9": 1.49, "C9–C11": 1.51, "C6–C13": 1.46, "C11–C13": 1.49}, "bader_charge_e": -0.32, "bader_charges_e": {"C1": -0.25, "C3": 0.07, "C6": -0.08, "C7": -0.1, "C9": -0.1, "C11": -0.1, "C13": -0.1}, "work_function_eV": {"clean": 5.81, "with_it": 4.71}, "d_band_centre_of_the_bonded_atoms_when_clean_eV": -2.02, "largest_move_of_a_slab_atom_Å": 0.08, "wavenumbers_cm-1": "95 147 152 286 327 354 407 430 470 491 590 615 698 744 773 813 815 839 869 884 901 920 940 984 1013 1107 1117 1159 1205 1216 1248 1290 1294 1356 1398 2884 2918 2945 3007 3017 3055 3061", "poses_and_their_eV_above_it_on_the_structures_mesh": [["C to 2 Ir; C to 1 Ir (×5)", 0.0], ["C to 2 Ir; C to 1 Ir (×5)", 0.53]], "structure_Å": "C1 0.00 0.00 1.67; H2 0.00 -0.96 2.21; C3 -0.02 1.15 2.66; H4 -0.92 1.02 3.30; H5 0.85 1.03 3.33; C6 -0.02 2.56 2.13; C7 -1.19 3.42 2.09; H8 -2.11 3.15 2.62; C9 -0.75 4.84 2.02; H10 -1.24 5.57 2.68; C11 0.76 4.83 2.02; H12 1.27 5.54 2.68; C13 1.18 3.40 2.08; H14 2.08 3.11 2.62; Ir(s) -1.34 -0.05 0.07; Ir(s) 1.35 -0.05 0.07; Ir(s) -1.40 2.71 0.06; Ir(s) -1.35 5.42 0.04; Ir(s) 1.36 5.42 0.04; Ir(s) 1.41 2.71 0.05"}, "run_times": ["a search for a fragment's poses with the learned potential PET-MAD (94 atoms): 699 s on 16 vCPUs (Intel Xeon).", "relaxations with a learned potential, and not DFT (94 atoms): 15 s on one shared H100.", "rev-vdW-DF2 relaxation of a slab, 3 runs (80 to 94 atoms): 58 to 187 s each on 16 vCPUs (AMD EPYC, Intel Xeon).", "rev-vdW-DF2 single point on a slab, with a search for lower electronic states, 3 runs (80 to 94 atoms): 29 to 641 s each on 16 vCPUs (AMD EPYC).", "r²SCAN+rVV10 single point on a slab, with a search for lower electronic states, 2 runs (80 to 94 atoms): 193 to 278 s each on 16 vCPUs (AMD EPYC).", "optB88-vdW single point on a slab, with a search for lower electronic states, 2 runs (80 to 94 atoms): 49 to 59 s each on 16 vCPUs (AMD EPYC).", "RPBE single point on a slab, with a search for lower electronic states, 2 runs (80 to 94 atoms): 56 to 77 s each on 16 vCPUs (AMD EPYC, Intel Xeon).", "rev-vdW-DF2 force constants of an adsorbate by finite differences in the DFT code, 3 runs (94 atoms): 486 to 781 s each on 16 vCPUs (AMD EPYC, Intel Xeon)."]}